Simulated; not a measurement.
{"material": "amorphous SiO₂/largely crystalline HfO₂ with an oxide layer of 75% P and 25% Ge", "family": "dipole layers between amorphous silica and largely crystalline hafnia", "design": {"dopant": "P", "codopant": "Ge", "share": 25}, "added_cations_1e14_per_cm2": {"Ge": 1.81, "P": 5.44}, "method": "Learned potentials made this structure. NEP89 quenched the two films, and PET-MAD relaxed them, and then, with every mass set to 25 u, melted the middle of the stack at 5000 K, held it at 3200 K for 4.5 ps, cooled it to 1400 K in 9 ps and then to 100 K, and relaxed it. r²SCAN at 500 eV (PAW, Γ point, dipole correction) then relaxed it for up to 12 steps, towards 0.12 eV/Å. Atoms tagged 0 stayed where the potentials put them, and those tagged 2 moved as one body. The undoped stacks' and crystalline oxides' values were calculated beforehand in the DFT code, with the same PAW files. A threshold shift is the vacuum step of a blank, which is the same stack with a layer of HfO₂, less this stack's. In trials with P alone, no chain of bonds joined the silica to the hafnia in 3 of 16 cells. The shift of such a cell is that of two separate faces with the oxide between them, and not of a bonded gate stack.", "check_against_measurements": "This method missed its check: for six elements, differences between mean shifts were 0.32 V off, where 0.25 was allowed and predicting no change gives 0.44. That supports a large change's direction, and not its size. The other quantities are unchecked. No measured shift was compared for Ge. No measured shift was compared for P.", "limits": "There is no silicon channel, gate metal or fixed charge, and the layer was put at the interface by hand. The potentials have no explicit long-range electrostatics. PET-MAD's energies favour large dipoles more than r²SCAN's do, so it probably exaggerates differences between layers. The slab's free faces can set its gap. The melt's height is fixed by an assumed volume for each oxide, which the added thickness mostly repeats.", "note": "This is one small glass. Its step scatters from glass to glass by 0.6 to 1.2 V, depending on the layer, so only the mean of many is a prediction. A state's shares are as the DFT code divides it among the atoms, and another division would give other shares.", "zero_of_the_shifts": "The blank only adds HfO₂ to HfO₂, which should shift nothing, yet its vacuum step lies 0.26 ± 0.05 V from that of the stack with no layer, for an unknown cause. So the zero of these shifts is unsure by about that much, and those from the blank were mostly more negative than the measured ones. This layer's mean shift is negative from the blank and positive from the stack with no layer, so the calculation doesn't show which way it moves a threshold.", "threshold_shift_of_all_cells_V": {"mean": -0.185, "standard_error": 0.107, "cells": 119, "mean_from_the_stack_with_no_layer": 0.08}, "r2SCAN": {"vacuum_step_hafnia_less_silica_eV": -1.235, "slab_gap_eV": 3.624, "highest_filled_state_shares": {"O": 0.94, "Si": 0.0, "Hf": 0.02, "P": 0.05, "Ge": 0.0}, "lowest_empty_state_shares": {"O": 0.39, "Si": 0.0, "Hf": 0.61, "P": 0.0, "Ge": 0.0}, "threshold_shift_V": 0.006, "largest_force_left_eV_per_angstrom": 0.218, "dopants": {"Ge": {"effective_coordination_number": 3.94, "oxygen_bond_angstrom": 1.752, "share_of_its_oxygens_on_Si": 0.5, "share_of_its_oxygens_on_Hf": 0.5}, "P": {"effective_coordination_number": 3.83, "oxygen_bond_angstrom": 1.532, "share_of_its_oxygens_on_Si": 0.18, "share_of_its_oxygens_on_Hf": 0.59}}, "Si_O_Si_bridges": 44, "oxygens_on_one_Si": 8, "O_O_bonds": 0}, "structure_from_the_learned_potentials": {"cell_angstrom": [10.5, 10.5, 30.0], "elements": "O Si O O Si Si O O O O O Si O Si O Si O O Si O O O O Si Si O Si O Si O Si O O O Si Si O O Si O O O Si O Si O Si Si Si O O O Si Si O O O Si O O O O O O O Si O O O O O O O O O Hf Hf O O O O O O O O Hf O O O O O O O Hf O O O O O O Hf Hf O O O O Hf O Hf Hf O O O Hf Hf O O O O Hf O O O Hf O Hf O O O Hf Hf Hf O Hf O Hf O Hf Hf Hf Hf O O Hf O P O P O P O P O O O O O O O O O Ge P O O O P Ge O O O", "tags": "100000110010011000101101101111001010101110010001001100001110001000001010212211122222122112221212211112211111122111121221112122222222221111221111111111111111111111111111111", "positions_angstrom": [[8.548, 9.314, 9.589], [5.124, 1.172, 6.207], [5.323, 3.706, 8.545], [8.865, 1.651, 5.91], [7.66, 2.62, 6.429], [10.136, 1.412, 6.88], [8.041, 2.217, 11.91], [4.061, 0.289, 10.426], [8.237, 4.099, 6.176], [4.528, 6.225, 8.551], [8.024, 7.504, 11.432], [8.641, 9.618, 8.037], [7.549, 8.554, 5.185], [4.878, 1.391, 11.258], [3.855, 2.6, 11.505], [0.167, 6.698, 8.571], [8.772, 8.165, 7.335], [3.753, 8.69, 9.012], [3.005, 10.045, 9.434], [9.89, 0.076, 7.758], [9.887, 3.519, 10.368], [5.693, 1.162, 12.644], [0.75, 8.021, 7.775], [9.24, 6.447, 11.486], [0.642, 0.232, 11.215], [2.434, 0.303, 8.07], [7.412, 8.723, 10.584], [8.519, 4.968, 11.737], [2.697, 3.431, 10.778], [3.336, 4.635, 9.987], [5.025, 7.752, 8.595], [9.002, 6.321, 5.366], [6.078, 1.85, 10.259], [10.246, 2.674, 7.908], [9.066, 3.453, 11.761], [6.013, 2.256, 8.742], [10.189, 9.95, 12.217], [3.163, 4.462, 7.147], [0.179, 2.475, 9.46], [1.774, 3.898, 12.058], [7.168, 10.013, 11.524], [3.552, 1.296, 5.826], [1.809, 5.321, 6.845], [1.477, 7.876, 13.793], [9.44, 5.14, 6.395], [1.423, 5.681, 8.398], [2.34, 0.419, 6.461], [10.49, 7.373, 14.197], [8.935, 7.883, 5.726], [7.305, 10.165, 7.312], [1.726, 9.836, 10.439], [1.38, 8.041, 17.621], [4.047, 4.688, 8.539], [1.264, 8.144, 6.226], [5.156, 1.198, 7.845], [0.493, 4.634, 6.125], [6.171, 8.139, 9.706], [7.298, 0.834, 12.466], [10.295, 1.046, 10.114], [9.471, 5.82, 7.872], [0.996, 1.225, 6.055], [10.416, 8.448, 5.322], [10.07, 6.575, 12.856], [2.024, 6.709, 5.979], [6.22, 2.295, 5.717], [6.49, 9.203, 6.264], [7.465, 2.416, 8.033], [5.609, 8.139, 7.119], [10.188, 6.743, 10.149], [2.268, 9.375, 5.938], [1.783, 2.65, 9.69], [5.518, 10.246, 5.529], [4.374, 5.073, 24.765], [2.807, 4.979, 21.276], [6.859, 10.322, 22.997], [8.334, 3.322, 24.384], [1.56, 8.768, 19.608], [0.043, 10.173, 19.165], [10.443, 6.482, 15.543], [1.609, 3.319, 22.998], [4.376, 8.571, 24.762], [6.856, 3.323, 23.002], [9.581, 3.331, 22.797], [4.377, 1.572, 24.762], [3.653, 5.47, 19.017], [5.744, 5.073, 23.292], [4.334, 10.324, 22.805], [3.613, 8.139, 18.996], [2.866, 9.689, 14.657], [1.609, 6.819, 23.001], [1.934, 1.567, 24.812], [9.629, 1.574, 24.75], [8.067, 1.689, 20.795], [0.495, 5.07, 23.284], [2.508, 2.911, 19.698], [7.188, 8.573, 24.813], [1.933, 5.067, 24.814], [0.127, 1.561, 21.045], [5.725, 8.703, 20.962], [5.218, 1.499, 21.072], [2.259, 0.902, 15.407], [0.498, 8.568, 23.281], [4.33, 6.824, 22.806], [5.335, 5.244, 21.194], [1.6, 5.481, 17.543], [8.136, 8.086, 20.764], [9.134, 3.479, 20.737], [6.516, 7.856, 18.803], [9.359, 10.47, 20.734], [0.499, 1.568, 23.281], [7.189, 1.571, 24.812], [10.491, 3.504, 19.008], [1.9, 1.261, 17.233], [1.092, 1.502, 18.968], [4.296, 3.581, 20.656], [1.934, 8.57, 24.812], [3.936, 7.898, 13.2], [6.858, 6.822, 23.002], [1.611, 10.32, 22.996], [3.282, 6.855, 17.5], [1.464, 6.783, 20.068], [5.464, 3.23, 19.13], [9.627, 5.074, 24.758], [1.678, 4.771, 19.54], [9.629, 8.571, 24.753], [8.335, 6.82, 24.385], [4.329, 3.328, 22.807], [9.582, 6.823, 22.796], [7.187, 5.072, 24.815], [3.079, 3.318, 24.391], [8.335, 10.321, 24.382], [5.746, 1.572, 23.29], [9.585, 10.323, 22.796], [3.081, 10.318, 24.388], [2.999, 8.604, 21.283], [9.687, 6.631, 20.609], [2.432, 0.175, 19.838], [3.736, 6.679, 20.767], [3.081, 6.818, 24.391], [5.747, 8.573, 23.29], [6.61, 1.734, 19.281], [8.286, 5.203, 20.745], [0.233, 4.867, 21.127], [4.128, 10.183, 20.649], [5.6, 9.24, 16.835], [1.172, 2.769, 12.958], [10.171, 3.129, 13.019], [6.379, 7.858, 17.147], [3.111, 7.374, 15.568], [5.345, 0.254, 17.213], [7.448, 10.076, 19.649], [9.387, 3.104, 17.794], [9.686, 6.6, 18.592], [8.124, 3.183, 18.728], [1.37, 1.425, 12.171], [4.972, 0.233, 18.753], [6.637, 1.061, 17.282], [5.314, 6.803, 16.996], [4.312, 0.786, 16.278], [9.794, 1.642, 17.713], [0.099, 8.652, 21.149], [0.275, 6.653, 17.235], [6.97, 8.667, 20.016], [0.38, 0.55, 14.813], [9.482, 8.603, 14.474], [7.689, 7.798, 16.534], [2.963, 8.178, 14.257], [9.685, 10.214, 13.92], [9.464, 4.033, 16.673], [8.103, 0.469, 13.819], [1.931, 2.666, 14.248]]}, "structure_after_r2SCAN": {"cell_angstrom": [10.5, 10.5, 30.0], "elements": "O Si O O Si Si O O O O O Si O Si O Si O O Si O O O O Si Si O Si O Si O Si O O O Si Si O O Si O O O Si O Si O Si Si Si O O O Si Si O O O Si O O O O O O O Si O O O O O O O O O Hf Hf O O O O O O O O Hf O O O O O O O Hf O O O O O O Hf Hf O O O O Hf O Hf Hf O O O Hf Hf O O O O Hf O O O Hf O Hf O O O Hf Hf Hf O Hf O Hf O Hf Hf Hf Hf O O Hf O P O P O P O P O O O O O O O O O Ge P O O O P Ge O O O", "tags": "100000110010011000101101101111001010101110010001001100001110001000001010212211122222122112221212211112211111122111121221112122222222221111221111111111111111111111111111111", "positions_angstrom": [[8.532, 9.326, 9.588], [5.124, 1.172, 6.207], [5.323, 3.706, 8.545], [8.865, 1.651, 5.91], [7.66, 2.62, 6.429], [10.136, 1.412, 6.88], [7.972, 2.227, 11.837], [3.992, 0.293, 10.432], [8.237, 4.099, 6.176], [4.528, 6.225, 8.551], [7.991, 7.494, 11.403], [8.641, 9.618, 8.037], [7.549, 8.554, 5.185], [4.823, 1.391, 11.246], [3.823, 2.61, 11.501], [0.167, 6.698, 8.571], [8.772, 8.165, 7.335], [3.753, 8.69, 9.012], [2.967, 10.025, 9.436], [9.89, 0.076, 7.758], [9.873, 3.529, 10.355], [5.627, 1.155, 12.627], [0.75, 8.021, 7.775], [9.19, 6.425, 11.44], [0.58, 0.206, 11.19], [2.434, 0.303, 8.07], [7.394, 8.734, 10.58], [8.455, 4.956, 11.682], [2.668, 3.443, 10.784], [3.315, 4.636, 9.978], [5.025, 7.752, 8.595], [9.002, 6.321, 5.366], [6.033, 1.819, 10.247], [10.246, 2.674, 7.908], [9.011, 3.445, 11.724], [6.013, 2.256, 8.742], [10.065, 9.95, 12.148], [3.163, 4.462, 7.147], [0.169, 2.48, 9.459], [1.725, 3.853, 12.071], [7.129, 10.014, 11.522], [3.552, 1.296, 5.826], [1.809, 5.321, 6.845], [1.093, 8.173, 13.91], [9.44, 5.14, 6.395], [1.423, 5.681, 8.398], [2.34, 0.419, 6.461], [10.188, 7.402, 14.136], [8.935, 7.883, 5.726], [7.305, 10.165, 7.312], [1.667, 9.808, 10.411], [0.956, 8.077, 17.512], [4.047, 4.688, 8.539], [1.264, 8.144, 6.226], [5.156, 1.198, 7.845], [0.493, 4.634, 6.125], [6.161, 8.146, 9.699], [7.229, 0.862, 12.435], [10.265, 1.055, 10.091], [9.471, 5.82, 7.872], [0.996, 1.225, 6.055], [10.416, 8.448, 5.322], [10.044, 6.524, 12.794], [2.024, 6.709, 5.979], [6.22, 2.295, 5.717], [6.49, 9.203, 6.264], [7.465, 2.416, 8.033], [5.609, 8.139, 7.119], [10.163, 6.743, 10.13], [2.268, 9.375, 5.938], [1.768, 2.652, 9.69], [5.518, 10.246, 5.529], [3.951, 5.188, 24.689], [2.415, 5.074, 21.207], [6.436, 10.436, 22.921], [7.911, 3.437, 24.308], [1.132, 8.885, 19.473], [-0.406, 10.353, 19.041], [10.088, 6.52, 15.465], [1.186, 3.434, 22.922], [3.953, 8.686, 24.685], [6.433, 3.438, 22.926], [9.158, 3.445, 22.721], [3.954, 1.686, 24.686], [3.256, 5.617, 18.949], [5.321, 5.188, 23.216], [3.911, 10.439, 22.728], [3.17, 8.323, 18.883], [2.766, 9.494, 15.074], [1.186, 6.933, 22.924], [1.511, 1.682, 24.736], [9.206, 1.689, 24.674], [7.642, 1.799, 20.788], [0.072, 5.184, 23.207], [2.161, 3.037, 19.546], [6.765, 8.688, 24.737], [1.51, 5.181, 24.737], [-0.282, 1.693, 20.945], [5.302, 8.798, 20.878], [4.792, 1.617, 20.986], [2.07, 0.796, 15.456], [0.075, 8.683, 23.205], [3.907, 6.939, 22.73], [4.929, 5.364, 21.118], [1.182, 5.535, 17.514], [7.696, 8.155, 20.71], [8.747, 3.558, 20.668], [6.115, 7.991, 18.716], [8.968, 10.587, 20.656], [0.076, 1.683, 23.204], [6.766, 1.686, 24.736], [10.124, 3.636, 18.981], [1.68, 0.972, 17.29], [0.743, 1.627, 18.854], [3.92, 3.694, 20.569], [1.511, 8.685, 24.736], [3.514, 7.972, 13.172], [6.435, 6.936, 22.926], [1.188, 10.434, 22.919], [2.865, 6.946, 17.429], [1.076, 6.914, 20.006], [5.156, 3.384, 19.08], [9.204, 5.189, 24.682], [1.284, 4.895, 19.503], [9.206, 8.685, 24.677], [7.912, 6.935, 24.309], [3.906, 3.442, 22.731], [9.158, 6.938, 22.72], [6.764, 5.186, 24.739], [2.656, 3.433, 24.315], [7.912, 10.435, 24.306], [5.323, 1.686, 23.214], [9.162, 10.437, 22.72], [2.658, 10.433, 24.312], [2.59, 8.713, 21.199], [9.256, 6.734, 20.541], [1.974, 0.299, 19.868], [3.315, 6.802, 20.708], [2.658, 6.933, 24.315], [5.324, 8.687, 23.214], [6.228, 1.84, 19.247], [7.884, 5.275, 20.634], [-0.173, 4.995, 21.068], [3.696, 10.285, 20.557], [5.27, 9.398, 16.744], [1.104, 2.716, 12.948], [10.1, 3.084, 12.979], [5.992, 7.989, 17.064], [2.666, 7.033, 15.419], [5.056, 0.406, 17.134], [7.041, 10.177, 19.621], [9.098, 3.329, 17.702], [9.287, 6.763, 18.552], [7.854, 3.102, 18.625], [1.324, 1.376, 12.166], [4.575, 0.395, 18.643], [6.372, 1.156, 17.263], [4.89, 6.983, 16.899], [4.108, 1.019, 16.153], [9.719, 2.0, 17.318], [-0.321, 8.793, 21.039], [-0.163, 6.66, 17.165], [6.556, 8.765, 19.954], [0.251, 0.386, 14.762], [9.057, 8.549, 14.239], [7.301, 7.883, 16.457], [2.625, 8.119, 14.322], [9.517, 10.157, 13.84], [9.05, 4.47, 16.789], [8.023, 0.563, 13.8], [1.786, 2.593, 14.275]]}, "run_times": ["melt and quench of 2 cells with the learned potential PET-MAD, 64 runs (171 atoms): 2,592 to 8,457 s each on 4 vCPUs (AMD EPYC, Intel Xeon).", "r²SCAN relaxation, 127 runs (171 atoms): 116 to 1,870 s each on 16 vCPUs (AMD EPYC, Intel Xeon).", "HSE06 single point, 4 runs (171 atoms): 499 to 594 s each on 16 vCPUs (AMD EPYC)."]}